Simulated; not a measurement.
{"formula": "YWO4", "space_group": "C2", "property": "effective masses", "method": {"name": "r²SCAN+U without spin–orbit coupling or phonons, as the bare bands' conductivity masses, averaged over each edge's carriers at 300 K", "program": "The DFT code and BoltzTraP2 26.3.1"}, "notes": ["A carrier's mass is the harmonic mean over directions.", "The distance to the next band is the least at one k-point, among the states within 0.1 eV of the edge.", "Spin–orbit coupling on its heavy atoms can change the masses markedly.", "The moments are held in their order, which a real crystal may have lost at 300 K. Another order, even of nearly the same energy, can halve or double a heavy mass.", "These masses can depend strongly on the U, and with the same U two codes differed by a quarter in one of our tests. Real carriers in such a crystal may hop as small polarons, which are left out.", "The remaining notes are on the crystal's structure and ground state.", "The gap in r²SCAN+U may be too narrow, but a U on Mo or W can also open a gap in a crystal that is really a metal.", "The magnetic orders were compared without spin–orbit coupling, which is strong on W, and can change which is lowest.", "r²SCAN+U can choose the wrong magnetic order, or give one to a crystal that really has none."], "caution": "Some of these results are doubtful; see the notes after them.", "values": {"electron_mass_mₑ": 2.8, "electron_masses_by_direction_mₑ": {"at 2° from a": 1.2, "along b": 5.5, "at 2° from the normal to the ab plane": 15}, "electron_density_of_states_mass_mₑ": 3.6, "effective_density_of_conduction_states_at_300_K_per_cm3": 1.7e+20, "distance_to_the_next_conduction_band_of_its_spin_eV": 0.04, "hole_mass_mₑ": 11, "hole_masses_by_direction_mₑ": {"at 15° from a": 7.9, "at 15° from the normal to the ab plane": 11, "along b": 16}, "hole_density_of_states_mass_mₑ": 15, "effective_density_of_valence_states_at_300_K_per_cm3": 1.5e+21, "distance_to_the_next_valence_band_of_its_spin_eV": 0.55}, "structure": {"cell": {"a": 6.908, "b": 10.954, "c": 5.079, "beta": 130.28}, "sites": [["Y", "2a", 0, 0, 0], ["Y", "2b", 0, 0.2693, 0.5], ["W", "2a", 0, 0.5343, 0], ["W", "2b", 0, 0.7272, 0.5], ["O", "4c", 0.147, 0.8394, 0.417], ["O", "4c", 0.1556, 0.4195, 0.8922], ["O", "4c", 0.235, 0.6654, 0.9513], ["O", "4c", 0.2421, 0.6066, 0.4748]], "relaxed_in": "r²SCAN+U (U = 3 eV on W)", "starting_structure": "a calculated one from the Alexandria database"}, "ground_state": {"method": "r²SCAN+U", "program": "dft", "energy_above_hull_meV_per_atom": 46, "magnetic_order": "antiferromagnetic"}, "notes_on_the_results": {"notes": ["The magnetic cell is twice as large as the crystal's primitive cell. That folds the bands, so the next band can be the same one, brought from another wavevector.", "The remaining notes are on the crystal's structure and ground state.", "Another structure of this formula, one built by analogy in space group P2/c, lies 42 meV per atom below the crystal."], "on_the_method": {"known_error": "We have no test on magnets or on bands as narrow as its holes', whose masses depend strongly on the functional and the U, and whose real carriers often hop as small polarons."}}, "run_times": {"this_property": ["r²SCAN+U single point with band energies, 6 runs (24 atoms, 144 k-points, spin-polarised): from 25 s (bands at 1 k-point) to 2.2 min (bands at 320 k-points) on 16 vCPUs (AMD EPYC), summing to 9.8 min.", "BoltzTraP2, band interpolation and Boltzmann transport (24 atoms, 10 bands, 563 irreducible k-points): 8 s on 4 vCPUs (AMD EPYC).", "Together these used 2.6 vCPU-hours."]}}